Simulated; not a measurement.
{"material": "amorphous SiO₂/largely crystalline HfO₂ with an oxide layer of 75% Pa and 25% Nb", "family": "dipole layers between amorphous silica and largely crystalline hafnia", "design": {"dopant": "Nb", "codopant": "Pa", "share": 75}, "added_cations_1e14_per_cm2": {"Nb": 1.81, "Pa": 5.44}, "method": "Learned potentials made this structure. NEP89 quenched the two films, and PET-MAD relaxed them, and then, with every mass set to 25 u, melted the middle of the stack at 5000 K, held it at 3200 K for 4.5 ps, cooled it to 1400 K in 9 ps and then to 100 K, and relaxed it. r²SCAN at 500 eV (PAW, Γ point, dipole correction) then relaxed it for up to 12 steps, towards 0.12 eV/Å. Atoms tagged 0 stayed where the potentials put them, and those tagged 2 moved as one body. The undoped stacks' and crystalline oxides' values were calculated beforehand in the DFT code, with the same PAW files. A threshold shift is the vacuum step of a blank, which is the same stack with a layer of HfO₂, less this stack's.", "check_against_measurements": "This method missed its check: for six elements, differences between mean shifts were 0.32 V off, where 0.25 was allowed and predicting no change gives 0.44. That supports a large change's direction, and not its size. The other quantities are unchecked. No measured shift was compared for Nb. No measured shift was compared for Pa.", "limits": "There is no silicon channel, gate metal or fixed charge, and the layer was put at the interface by hand. The potentials have no explicit long-range electrostatics. PET-MAD's energies favour large dipoles more than r²SCAN's do, so it probably exaggerates differences between layers. The slab's free faces can set its gap. The melt's height is fixed by an assumed volume for each oxide, which the added thickness mostly repeats.", "note": "This is one small glass. Its step scatters from glass to glass by 0.6 to 1.2 V, depending on the layer, so only the mean of many is a prediction. A state's shares are as the DFT code divides it among the atoms, and another division would give other shares.", "zero_of_the_shifts": "The blank only adds HfO₂ to HfO₂, which should shift nothing, yet its vacuum step lies 0.26 ± 0.05 V from that of the stack with no layer, for an unknown cause. So the zero of these shifts is unsure by about that much, and those from the blank were mostly more negative than the measured ones. This layer's mean shift is negative from the blank and positive from the stack with no layer, so the calculation doesn't show which way it moves a threshold.", "threshold_shift_of_all_cells_V": {"mean": -0.155, "standard_error": 0.06, "cells": 128, "mean_from_the_stack_with_no_layer": 0.11}, "r2SCAN": {"vacuum_step_hafnia_less_silica_eV": -1.849, "slab_gap_eV": 3.013, "highest_filled_state_shares": {"O": 0.88, "Si": 0.01, "Hf": 0.01, "Pa": 0.09, "Nb": 0.0}, "lowest_empty_state_shares": {"O": 0.08, "Si": 0.0, "Hf": 0.0, "Pa": 0.92, "Nb": 0.0}, "threshold_shift_V": 0.209, "largest_force_left_eV_per_angstrom": 0.143, "dopants": {"Nb": {"effective_coordination_number": 5.74, "oxygen_bond_angstrom": 1.967, "share_of_its_oxygens_on_Si": 0.08, "share_of_its_oxygens_on_Hf": 0.75}, "Pa": {"effective_coordination_number": 5.42, "oxygen_bond_angstrom": 2.171, "share_of_its_oxygens_on_Si": 0.24, "share_of_its_oxygens_on_Hf": 0.44}}, "Si_O_Si_bridges": 43, "oxygens_on_one_Si": 10, "O_O_bonds": 0}, "HSE06_on_that_structure": {"vacuum_step_hafnia_less_silica_eV": -2.003, "slab_gap_eV": 4.558}, "structure_from_the_learned_potentials": {"cell_angstrom": [10.5, 10.5, 30.0], "elements": "O O Si O Si O Si O O O O Si O Si O O Si O O O O O O Si O O O O Si O O O Si Si Si O O Si O O Si O Si O O Si Si O O Si O Si Si O Si Si O O O O O O O O O O O Si O O Si Si O O Hf Hf O O O Hf Hf O O O O Hf Hf O Hf O Hf Hf O O O O O O O Hf Hf O O O O O O O O O Hf Hf O O O Hf Hf O O Hf O Hf O O O O Hf O Hf Hf O Hf Hf O O O O O Hf O Hf O O O O O O Pa O O O O O O O Pa O O O Nb Nb O O O Pa Pa O O O Pa Pa O", "tags": "0000110011101101010100000011000010000101101100111010111101000110010010101112212211121221222121112122111121111221121212222122211122211222121212211111111111111111111111111111", "positions_angstrom": [[2.664, 7.051, 7.601], [5.564, 3.476, 8.073], [6.219, 0.589, 7.103], [2.446, 10.055, 9.013], [4.279, 4.51, 11.944], [5.987, 0.904, 10.602], [6.163, 3.412, 6.572], [1.375, 8.033, 5.569], [10.498, 1.164, 12.346], [8.945, 7.015, 10.433], [9.59, 7.574, 15.443], [8.824, 4.387, 7.39], [7.558, 3.418, 20.802], [1.355, 2.625, 15.848], [7.292, 1.156, 8.215], [2.684, 4.61, 12.342], [5.41, 6.345, 6.079], [3.714, 7.215, 9.887], [6.736, 7.254, 5.77], [0.042, 0.052, 9.987], [0.376, 8.959, 7.82], [8.032, 5.595, 8.07], [9.531, 3.603, 8.631], [0.558, 3.048, 8.653], [3.46, 4.846, 8.651], [6.916, 9.828, 6.368], [1.133, 6.571, 13.481], [7.732, 9.862, 10.515], [0.179, 8.973, 6.222], [4.008, 6.889, 5.385], [3.392, 2.081, 8.673], [5.607, 4.732, 5.755], [1.208, 5.26, 12.457], [7.649, 8.38, 6.56], [3.836, 6.4, 8.528], [9.908, 4.815, 6.25], [5.872, 1.86, 6.106], [0.143, 0.538, 13.835], [5.21, 6.528, 7.677], [0.974, 8.217, 10.268], [10.238, 1.416, 10.787], [7.77, 8.082, 8.171], [4.349, 7.492, 11.344], [10.274, 6.595, 8.548], [9.162, 8.438, 5.923], [3.307, 0.58, 8.05], [8.649, 6.877, 8.812], [0.431, 2.892, 17.171], [10.432, 4.447, 13.053], [0.934, 4.253, 6.144], [5.085, 4.008, 13.263], [4.21, 3.451, 8.937], [7.476, 0.873, 9.838], [1.312, 9.887, 13.923], [0.959, 9.476, 9.242], [6.311, 9.944, 11.36], [0.987, 2.714, 5.523], [4.487, 3.621, 10.579], [1.383, 4.032, 7.674], [1.86, 5.415, 5.511], [4.829, 0.07, 7.799], [0.732, 2.622, 10.221], [8.678, 1.783, 10.438], [2.594, 0.757, 6.596], [7.766, 3.491, 6.591], [8.259, 0.941, 16.769], [0.278, 0.039, 5.715], [2.464, 6.873, 5.981], [5.48, 8.606, 11.052], [0.528, 1.597, 7.904], [0.096, 6.877, 10.136], [1.073, 1.298, 6.374], [7.579, 10.165, 20.556], [7.53, 8.675, 18.392], [0.837, 3.413, 19.254], [2.429, 8.646, 24.195], [0.958, 8.649, 22.801], [2.006, 1.704, 18.963], [8.929, 8.657, 22.594], [2.431, 1.644, 24.194], [3.568, 8.564, 20.424], [10.121, 8.393, 18.849], [2.302, 6.8, 20.374], [1.283, 10.397, 24.615], [0.421, 1.839, 14.791], [2.43, 5.142, 24.192], [10.347, 3.395, 23.079], [4.915, 3.41, 20.968], [7.684, 5.147, 24.179], [3.728, 6.894, 24.564], [5.093, 6.896, 23.089], [8.533, 1.514, 20.563], [3.727, 10.395, 24.57], [10.312, 5.217, 19.039], [1.596, 4.17, 15.332], [7.431, 6.11, 13.97], [8.93, 1.646, 22.597], [2.261, 8.704, 18.788], [0.962, 5.144, 22.796], [5.091, 10.396, 23.091], [8.853, 5.17, 20.48], [10.027, 6.895, 21.002], [5.031, 8.314, 18.963], [10.126, 3.456, 20.952], [3.675, 8.65, 22.609], [3.71, 6.495, 15.044], [7.6, 4.815, 18.794], [5.317, 0.206, 17.246], [6.214, 10.138, 12.969], [6.205, 8.647, 22.795], [5.094, 3.395, 23.088], [4.621, 2.063, 16.784], [2.349, 3.501, 20.674], [6.207, 1.644, 22.802], [2.719, 1.864, 16.209], [10.348, 6.896, 23.077], [6.384, 6.775, 18.586], [8.98, 6.899, 24.547], [6.537, 10.394, 24.613], [7.682, 8.647, 24.18], [8.933, 5.148, 22.594], [1.069, 6.888, 18.75], [1.283, 3.396, 24.615], [8.978, 10.399, 24.557], [3.679, 1.643, 22.608], [9.77, 1.843, 19.036], [2.713, 5.331, 16.423], [10.059, 10.364, 20.875], [7.685, 1.645, 24.184], [10.345, 10.399, 23.082], [3.727, 3.392, 24.564], [8.773, 8.508, 20.405], [6.134, 10.119, 18.974], [6.207, 5.147, 22.794], [6.538, 3.4, 24.61], [1.286, 6.893, 24.61], [6.393, 6.224, 16.647], [8.978, 3.398, 24.55], [3.576, 5.197, 20.452], [3.679, 5.142, 22.608], [3.433, 1.7, 20.467], [0.961, 1.647, 22.799], [6.539, 6.898, 24.608], [2.337, 10.386, 20.699], [4.325, 4.109, 16.196], [2.334, 4.976, 18.46], [4.712, 6.882, 21.058], [8.58, 2.956, 16.863], [5.575, 1.563, 15.036], [3.33, 8.048, 12.468], [6.406, 3.192, 17.288], [4.893, 6.033, 11.792], [6.945, 9.116, 15.55], [7.83, 3.726, 14.967], [6.948, 1.624, 19.23], [8.959, 9.395, 16.279], [7.562, 6.857, 20.296], [0.319, 10.183, 16.979], [0.822, 5.716, 10.942], [6.211, 3.464, 19.364], [5.684, 10.24, 14.798], [4.012, 9.45, 14.946], [9.297, 10.34, 14.371], [4.513, 2.332, 18.827], [5.91, 5.011, 14.981], [9.372, 5.591, 14.568], [1.594, 6.978, 16.782], [4.832, 10.426, 20.638], [9.398, 4.892, 16.522], [2.415, 8.126, 14.387], [0.896, 10.367, 18.996], [5.086, 5.189, 19.058]]}, "structure_after_r2SCAN": {"cell_angstrom": [10.5, 10.5, 30.0], "elements": "O O Si O Si O Si O O O O Si O Si O O Si O O O O O O Si O O O O Si O O O Si Si Si O O Si O O Si O Si O O Si Si O O Si O Si Si O Si Si O O O O O O O O O O O Si O O Si Si O O Hf Hf O O O Hf Hf O O O O Hf Hf O Hf O Hf Hf O O O O O O O Hf Hf O O O O O O O O O Hf Hf O O O Hf Hf O O Hf O Hf O O O O Hf O Hf Hf O Hf Hf O O O O O Hf O Hf O O O O O O Pa O O O O O O O Pa O O O Nb Nb O O O Pa Pa O O O Pa Pa O", "tags": "0000110011101101010100000011000010000101101100111010111101000110010010101112212211121221222121112122111121111221121212222122211122211222121212211111111111111111111111111111", "positions_angstrom": [[2.664, 7.051, 7.601], [5.564, 3.476, 8.073], [6.219, 0.589, 7.103], [2.446, 10.055, 9.013], [4.481, 4.465, 11.834], [6.093, 0.816, 10.647], [6.163, 3.412, 6.572], [1.375, 8.033, 5.569], [10.691, 1.089, 12.248], [9.012, 6.961, 10.405], [9.905, 7.409, 15.262], [8.824, 4.387, 7.39], [8.038, 3.182, 20.459], [1.871, 2.355, 15.454], [7.292, 1.156, 8.215], [2.882, 4.628, 12.126], [5.41, 6.345, 6.079], [3.69, 7.192, 9.896], [6.736, 7.254, 5.77], [0.022, 0.053, 9.914], [0.376, 8.959, 7.82], [8.032, 5.595, 8.07], [9.531, 3.603, 8.631], [0.558, 3.048, 8.653], [3.46, 4.846, 8.651], [6.916, 9.828, 6.368], [1.309, 6.465, 13.345], [7.867, 9.81, 10.38], [0.179, 8.973, 6.222], [4.008, 6.889, 5.385], [3.392, 2.081, 8.673], [5.607, 4.732, 5.755], [1.394, 5.196, 12.26], [7.649, 8.38, 6.56], [3.836, 6.4, 8.528], [9.908, 4.815, 6.25], [5.872, 1.86, 6.106], [0.474, 0.307, 13.62], [5.21, 6.528, 7.677], [0.979, 8.22, 10.25], [10.287, 1.406, 10.738], [7.77, 8.082, 8.171], [4.531, 7.399, 11.248], [10.285, 6.615, 8.464], [9.162, 8.438, 5.923], [3.307, 0.58, 8.05], [8.666, 6.876, 8.787], [1.143, 2.888, 16.828], [10.618, 4.36, 12.813], [0.934, 4.253, 6.144], [5.259, 3.994, 13.173], [4.21, 3.451, 8.937], [7.54, 0.851, 9.819], [1.703, 9.731, 13.635], [0.965, 9.475, 9.224], [6.476, 9.814, 11.265], [0.987, 2.714, 5.523], [4.625, 3.522, 10.525], [1.383, 4.032, 7.674], [1.86, 5.415, 5.511], [4.829, 0.07, 7.799], [0.77, 2.626, 10.206], [8.716, 1.775, 10.464], [2.594, 0.757, 6.596], [7.766, 3.491, 6.591], [8.796, 0.903, 16.257], [0.278, 0.039, 5.715], [2.464, 6.873, 5.981], [5.609, 8.524, 10.866], [0.528, 1.597, 7.904], [0.156, 6.86, 10.042], [1.073, 1.298, 6.374], [8.105, 10.028, 20.233], [7.901, 8.57, 18.169], [1.439, 3.175, 18.858], [2.995, 8.408, 23.76], [1.525, 8.411, 22.366], [2.624, 1.473, 18.553], [9.496, 8.419, 22.159], [2.997, 1.406, 23.759], [3.995, 8.375, 20.05], [10.541, 8.254, 18.432], [2.865, 6.582, 20.078], [1.849, 10.159, 24.18], [0.731, 1.55, 14.655], [2.996, 4.904, 23.757], [10.913, 3.157, 22.644], [5.431, 3.138, 20.544], [8.25, 4.909, 23.744], [4.294, 6.657, 24.13], [5.659, 6.658, 22.654], [9.175, 1.329, 20.128], [4.293, 10.157, 24.135], [10.877, 4.956, 18.653], [2.206, 3.771, 14.737], [7.512, 6.217, 13.786], [9.496, 1.408, 22.162], [2.666, 8.457, 18.453], [1.528, 4.907, 22.361], [5.657, 10.158, 22.656], [9.395, 4.883, 20.033], [10.597, 6.689, 20.508], [5.362, 8.368, 18.546], [10.632, 3.146, 20.509], [4.242, 8.412, 22.174], [3.976, 6.226, 14.883], [8.434, 4.146, 18.295], [5.876, -0.007, 16.793], [6.48, 9.808, 12.88], [6.771, 8.409, 22.36], [5.66, 3.157, 22.654], [5.086, 1.885, 16.387], [2.899, 3.256, 20.316], [6.774, 1.406, 22.367], [3.196, 1.523, 15.818], [10.915, 6.658, 22.642], [6.602, 6.792, 18.445], [9.546, 6.661, 24.112], [7.103, 10.156, 24.178], [8.248, 8.41, 23.746], [9.499, 4.91, 22.159], [1.482, 6.694, 18.54], [1.849, 3.158, 24.18], [9.545, 10.161, 24.122], [4.245, 1.405, 22.173], [10.462, 1.507, 18.586], [2.911, 4.986, 16.105], [10.609, 10.114, 20.442], [8.251, 1.407, 23.75], [10.911, 10.161, 22.647], [4.294, 3.154, 24.13], [9.234, 8.32, 19.994], [6.593, 10.118, 18.69], [6.774, 4.909, 22.36], [7.104, 3.162, 24.175], [1.852, 6.656, 24.175], [6.653, 6.198, 16.56], [9.544, 3.16, 24.115], [4.119, 4.935, 20.026], [4.245, 4.904, 22.173], [3.972, 1.456, 20.1], [1.527, 1.409, 22.365], [7.105, 6.66, 24.173], [2.88, 10.165, 20.286], [4.659, 3.953, 16.076], [2.9, 4.773, 18.206], [5.374, 6.688, 20.479], [9.045, 2.912, 16.47], [5.861, 1.323, 14.644], [3.598, 7.847, 12.488], [6.839, 2.973, 16.884], [5.16, 5.942, 11.571], [7.402, 8.882, 15.316], [8.078, 3.922, 14.745], [7.712, 1.411, 18.706], [9.335, 9.248, 16.054], [8.135, 6.532, 19.773], [0.83, 9.9, 16.554], [0.957, 5.693, 10.772], [6.761, 3.162, 18.963], [5.998, 9.961, 14.723], [4.336, 9.107, 14.892], [9.68, 9.992, 14.102], [5.222, 1.803, 18.506], [6.088, 5.076, 14.831], [9.497, 5.614, 14.178], [1.914, 6.705, 16.516], [5.392, 10.243, 20.384], [10.098, 4.677, 15.917], [2.641, 7.958, 14.341], [1.407, 10.188, 18.568], [5.744, 4.865, 18.73]]}, "run_times": ["melt and quench of 2 cells with the learned potential PET-MAD, 64 runs (172 atoms): 2,257 to 5,533 s each on 4 vCPUs (AMD EPYC, Intel Xeon).", "r²SCAN relaxation, 128 runs (172 atoms): 308 to 2,374 s each on 16 vCPUs (AMD EPYC, Intel Xeon).", "HSE06 single point, 4 runs (172 atoms): 555 to 691 s each on 16 vCPUs (AMD EPYC)."]}